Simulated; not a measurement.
{"property": "hyperfine couplings of a paramagnetic defect, as ESR and ENDOR would see them", "host": "4H-SiC", "formula": "SiC", "defect": "a vacancy of Si next to an interstitial O", "symbol": "v_Si–O_i", "charge": -1, "spin_S": "1/2", "lies_on": "the hexagonal site of Si", "method": "Every coupling is calculated by DFT, and not measured, in the plane-wave PAW program VASP 6.6.1 (a patched build), with the tensors as in Szász, Hornos, Marsman and Gali (Phys. Rev. B 88, 075202). Each is under its method's name: the screened hybrid HSE06; DD-PBE0, an unscreened hybrid with a share of 1/ε∞ = 0.151 of exact exchange (with ε∞ from r²SCAN in our DFT code); the meta-GGA r²SCAN; or the GGA PBEsol. With less exact exchange a trapped carrier tends to spread further. The cell has 160 sites, on r²SCAN's lattice from our DFT code, with the Γ point alone, a cutoff of 400 eV and the PAW files C, O and Si_GW. The starting structure and the spin came from an earlier search over sites, shapes and spins, in r²SCAN and HSE06 in our DFT code. HSE06 relaxed it at that spin, aiming at forces under 0.05 eV/Å. Each method was then made self-consistent at that one structure and spin, from HSE06's orbitals. To show the one k-point's error, which is probably smaller in the hybrids, PBEsol was also run on a 2×2×2 Monkhorst–Pack mesh. The contact term includes VASP's perturbative term for the core's polarisation at C and O, which VASP finds with a GGA's potential in every method. It leaves out the frozen core's polarisation at Si. The calculation is scalar-relativistic, with no spin–orbit coupling, and so has no g shift and no orbital term. It has no vibrations either. Nuclear spins, moments and abundances are from EasySpin's table, after Stone (IAEA INDC(NDS)-0658 and 0650).", "lab_check": "For nuclei other than transition-metal guests' own, the method passed its check against 73 measured couplings of 45 centres: HSE06's median error in a coupling's size was 7%, with 65 within 30%. DD-PBE0's was 7%, r²SCAN's 10% and PBEsol's 19%. HSE06's median error in 16 measured quadrupole couplings' sizes was 8%, and 58 of 71 centres had the point group of their source's model. Signs weren't checked, and many of the measured values were read from abstracts or from others' tables. Another 8 measured centres have no finished calculation.", "known_error": "In tests in HSE06 on a few centres, the largest coupling of the atom with the most spin changed by up to 7% in a cell twice as large (5 centres, in SiC, AlN, Si₃N₄ and HfO₂), by up to 3% with a higher cutoff and finer grids (9 centres), and by under 1% when relaxed further (10). In the first two of those tests, weaker couplings changed by up to 11% and 6%. All of those were at the Γ point. For five more centres in smaller cells of InGaZnO₄, In₂O₃ and ZnO, three of them at a mean-value point, the higher cutoff and finer grids changed none by over 4%. In narrower gaps the spin reaches further, and the errors are larger: for Se⁺ in Si, in PBEsol, 512 sites on a mesh changed the nearest Si's coupling by about 20%, and a weaker one by over a factor of two. Each PAW file was tested on a few small radicals or free ions, against all-electron X2C in PySCF in the same functional, with the coupling's operator by our own code. Each isotope below has VASP's error in a for the worst test with s-like spin, and for the worst with pure p or d spin, whose a comes from polarisation alone, where there was such a test. Those errors are percentages of the all-electron HSE06 value, and a positive one lies on the side away from zero. With p or d spin, much of r²SCAN's and PBEsol's difference from HSE06 in a is this error in the core's treatment, so b and the atoms' spins compare the functionals more fairly. The field gradients weren't tested in that way. Quadrupole couplings of B, Zn, Ga, Ge and In may be somewhat off. Searching 61 defects again, with three times the random moves, found a lower state at 7 of their 183 stable charges (4%).", "definitions": "Couplings are for H = S·A·I, with the state's whole spin S, and include the sign of the isotope's magnetic moment. The isotropic part a is the contact term. The axial part b is half of the dipolar principal value of largest size, so an axial tensor has a + 2b along its axis and a − b across it. At g = 2, 28.0 MHz splits a line by 1 mT. Vzz is the electric field gradient's principal value of largest size, and η is |Vxx − Vyy|/|Vzz|. In the methods other than HSE06, b and Vzz are from the principal values whose axes lie nearest to HSE06's. An atom's spin is the net spin, in electrons, of all the space that is nearer to it than to any other atom, so a vacancy's is shared among its neighbours. The parts by angular momentum are those within its PAW sphere, which misses much of a diffuse orbital and can take in some of a neighbour's. Places are in Å from the defect's middle. They and the axes are in the Cartesian frame of the primitive cell below. A small v is a vacancy.", "structure_in_HSE06": {"in_words": "One O lies 0.69 Å from a 4-fold site of Si, with 2 C at 1.51 Å.", "atoms_as_element_x_y_z_spin": ["O 0.00 0.00 0.00 0.05", "C -1.37 0.64 -0.08 0.01", "C 1.37 0.65 -0.08 0.01", "C 0.00 -2.38 -0.10 0.68", "Si 1.52 0.60 -1.96 0.00", "Si -1.52 0.60 -1.96 0.00"]}, "spin_on_all_atoms_by_element": {"HSE06": {"C": 0.89, "O": 0.05, "Si": 0.06}, "DD-PBE0": {"C": 0.88, "O": 0.05, "Si": 0.07}, "r²SCAN": {"C": 0.9, "O": 0.05, "Si": 0.05}, "PBEsol": {"C": 0.85, "O": 0.05, "Si": 0.1}, "PBEsol on the mesh": {"C": 0.85, "O": 0.06, "Si": 0.09}}, "isotopes": {"¹⁷O": {"I": "5/2", "γ/2π_MHz/T": -5.774, "Q_barn": -0.0256, "natural_abundance_percent": 0.038, "tests_on_radicals": {"with s-like spin": {"all_electron_a_in_HSE06_MHz": -275, "VASP's_error_percent": {"HSE06": 3, "r²SCAN": 15, "PBEsol": 6}}, "with pure p spin": {"all_electron_a_in_HSE06_MHz": -58.8, "VASP's_error_percent": {"HSE06": 5, "r²SCAN": 69, "PBEsol": 19}}, "VASP's_error_in_b_in_HSE06_percent": 2}}, "¹³C": {"I": "1/2", "γ/2π_MHz/T": 10.708, "natural_abundance_percent": 1.07, "tests_on_radicals": {"with s-like spin": {"all_electron_a_in_HSE06_MHz": 288, "VASP's_error_percent": {"HSE06": 1, "r²SCAN": 9, "PBEsol": 5}}, "with pure p spin": {"all_electron_a_in_HSE06_MHz": 83.2, "VASP's_error_percent": {"HSE06": 5, "r²SCAN": 40, "PBEsol": 19}}, "VASP's_error_in_b_in_HSE06_percent": 3}}, "²⁹Si": {"I": "1/2", "γ/2π_MHz/T": -8.465, "natural_abundance_percent": 4.6832, "tests_on_radicals": {"with s-like spin": {"all_electron_a_in_HSE06_MHz": -416, "VASP's_error_percent": {"HSE06": 1, "r²SCAN": -5, "PBEsol": 2}}, "with pure p spin": {"all_electron_a_in_HSE06_MHz": -145, "VASP's_error_percent": {"HSE06": 3, "r²SCAN": -15, "PBEsol": 8}}, "VASP's_error_in_b_in_HSE06_percent": -1}}}, "about_the_shells": "No symmetry was imposed on the runs. The approximate point group has those of the crystal's operations that keep the nearby atoms within 0.07 Å (0.2 Å in a flexible network, if its bonds match), and the main spins and their couplings within 15%, in HSE06 or on a mesh if one was run. Spins and tensors are averaged over it, since the supercell and its k-point often have less symmetry than the defect. Where they split like nuclei by more than that, the group found is too low. A shell is the nuclei of one element that lie about as far from the defect's middle and whose principal values match within about 5% of the largest, by symmetry or by chance. Its values are their mean, and its place, neighbours and axis are those of one of them. Only the defect's own atoms, those with the most spin and the most strongly coupled are given, and none that lies nearly as close to the defect's image in the next cell. The values are for one frozen structure, whose spin can be gathered on fewer atoms than ESR finds. A real centre that hops or tunnels between like distortions shows their average, and one on another of the host's sites may differ.", "approximate_point_group": "Cs", "shells": [{"nucleus": "¹⁷O", "count": 1, "role": "the defect's own", "place_Å": "0.00 0.00 0.00", "from_the_nearest_atom_with_the_most_spin_Å": 2.38, "neighbours": "2 C at 1.51 Å", "spin_on_each_atom": {"HSE06": 0.049, "DD-PBE0": 0.05, "r²SCAN": 0.047, "PBEsol": 0.051, "PBEsol on the mesh": 0.06}, "spin_in_its_sphere_in_HSE06": {"s": 0.01, "p": 0.029}, "isotropic_a_MHz": {"HSE06": -94.9, "DD-PBE0": -88.8, "r²SCAN": -92.8, "PBEsol": -73.9, "PBEsol on the mesh": -74.4}, "core's_part_of_a_in_HSE06_MHz": 3.37, "axial_b_MHz": {"HSE06": -6.11, "DD-PBE0": -6.1, "r²SCAN": -5.7, "PBEsol": -5.9, "PBEsol on the mesh": -7.6}, "principal_values_in_HSE06_MHz": [-107, -89.8, -87.8], "axis_of_b_in_HSE06": "0.00 0.98 0.19", "quadrupole_coupling_eQVzz/h_MHz": {"HSE06": -13.0, "DD-PBE0": -12.8, "r²SCAN": -12.8, "PBEsol": -11.9, "PBEsol on the mesh": -12.0}, "η_in_HSE06": 0.84}, {"nucleus": "¹³C", "count": 1, "role": "the one with the most spin in HSE06", "place_Å": "0.00 -2.38 -0.10", "neighbours": "3 Si at 1.82 to 1.84 Å", "spin_on_each_atom": {"HSE06": 0.677, "DD-PBE0": 0.642, "r²SCAN": 0.658, "PBEsol": 0.536, "PBEsol on the mesh": 0.546}, "spin_in_its_sphere_in_HSE06": {"s": 0.029, "p": 0.349}, "isotropic_a_MHz": {"HSE06": 121, "DD-PBE0": 111, "r²SCAN": 166, "PBEsol": 89.8, "PBEsol on the mesh": 88.6}, "core's_part_of_a_in_HSE06_MHz": -70.8, "axial_b_MHz": {"HSE06": 61.6, "DD-PBE0": 59.1, "r²SCAN": 61.7, "PBEsol": 48.7, "PBEsol on the mesh": 49.8}, "principal_values_in_HSE06_MHz": [244, 59.8, 59.8], "axis_of_b_in_HSE06": "0.00 0.95 0.32"}, {"nucleus": "¹³C", "count": 1, "place_Å": "0.00 -0.31 2.67", "from_the_nearest_atom_with_the_most_spin_Å": 3.45, "neighbours": "3 Si at 1.79 Å", "spin_on_each_atom": {"HSE06": 0.069, "DD-PBE0": 0.088, "r²SCAN": 0.091, "PBEsol": 0.145, "PBEsol on the mesh": 0.134}, "spin_in_its_sphere_in_HSE06": {"s": 0.006, "p": 0.036}, "isotropic_a_MHz": {"HSE06": 34.4, "DD-PBE0": 38.9, "r²SCAN": 43.3, "PBEsol": 51.5, "PBEsol on the mesh": 48.2}, "core's_part_of_a_in_HSE06_MHz": -6.68, "axial_b_MHz": {"HSE06": 6.42, "DD-PBE0": 8.08, "r²SCAN": 8.42, "PBEsol": 12.7, "PBEsol on the mesh": 11.7}, "principal_values_in_HSE06_MHz": [47.3, 28.2, 27.9], "axis_of_b_in_HSE06": "0.00 0.12 0.99"}, {"nucleus": "²⁹Si", "count": 2, "place_Å": "-1.55 -3.01 0.64", "from_the_nearest_atom_with_the_most_spin_Å": 1.82, "neighbours": "4 C at 1.82 to 1.89 Å", "spin_on_each_atom": {"HSE06": 0.013, "DD-PBE0": 0.014, "r²SCAN": 0.009, "PBEsol": 0.015, "PBEsol on the mesh": 0.015}, "spin_in_its_sphere_in_HSE06": {"s": -0.004, "p": -0.008, "d": 0.013}, "isotropic_a_MHz": {"HSE06": 32.2, "DD-PBE0": 28.7, "r²SCAN": 31.7, "PBEsol": 21.2, "PBEsol on the mesh": 21.7}, "axial_b_MHz": {"HSE06": 0.77, "DD-PBE0": 0.64, "r²SCAN": 0.69, "PBEsol": 0.38, "PBEsol on the mesh": 0.38}, "principal_values_in_HSE06_MHz": [33.7, 31.8, 31.1], "axis_of_b_in_HSE06": "0.45 0.89 -0.03"}, {"nucleus": "²⁹Si", "count": 1, "place_Å": "0.00 -2.09 -1.91", "from_the_nearest_atom_with_the_most_spin_Å": 1.84, "neighbours": "4 C at 1.84 to 1.90 Å", "spin_on_each_atom": {"HSE06": 0.005, "DD-PBE0": 0.006, "r²SCAN": 0.002, "PBEsol": 0.008, "PBEsol on the mesh": 0.007}, "spin_in_its_sphere_in_HSE06": {"s": -0.003, "p": -0.008, "d": 0.009}, "isotropic_a_MHz": {"HSE06": 29.6, "DD-PBE0": 26.2, "r²SCAN": 29.3, "PBEsol": 19.4, "PBEsol on the mesh": 19.4}, "axial_b_MHz": {"HSE06": 0.53, "DD-PBE0": 0.42, "r²SCAN": 0.5, "PBEsol": 0.22, "PBEsol on the mesh": 0.25}, "principal_values_in_HSE06_MHz": [30.7, 29.1, 29.1], "axis_of_b_in_HSE06": "0.00 0.40 0.92"}, {"nucleus": "¹³C", "count": 2, "place_Å": "-1.56 -4.79 -0.01", "from_the_nearest_atom_with_the_most_spin_Å": 2.87, "neighbours": "4 Si at 1.87 to 1.89 Å", "spin_on_each_atom": {"HSE06": 0.033, "DD-PBE0": 0.033, "r²SCAN": 0.033, "PBEsol": 0.032, "PBEsol on the mesh": 0.033}, "spin_in_its_sphere_in_HSE06": {"s": 0.004, "p": 0.016}, "isotropic_a_MHz": {"HSE06": 20.4, "DD-PBE0": 19.1, "r²SCAN": 21.5, "PBEsol": 16.1, "PBEsol on the mesh": 16.4}, "core's_part_of_a_in_HSE06_MHz": -2.97, "axial_b_MHz": {"HSE06": 3.34, "DD-PBE0": 3.31, "r²SCAN": 3.4, "PBEsol": 3.08, "PBEsol on the mesh": 3.25}, "principal_values_in_HSE06_MHz": [27.1, 17.2, 17.0], "axis_of_b_in_HSE06": "0.30 0.94 0.17"}, {"nucleus": "¹³C", "count": 1, "place_Å": "0.00 -3.88 -2.55", "from_the_nearest_atom_with_the_most_spin_Å": 2.87, "neighbours": "4 Si at 1.88 to 1.90 Å", "spin_on_each_atom": {"HSE06": 0.026, "DD-PBE0": 0.026, "r²SCAN": 0.026, "PBEsol": 0.026, "PBEsol on the mesh": 0.025}, "spin_in_its_sphere_in_HSE06": {"s": 0.002, "p": 0.013}, "isotropic_a_MHz": {"HSE06": 12.8, "DD-PBE0": 11.7, "r²SCAN": 13.9, "PBEsol": 8.85, "PBEsol on the mesh": 8.79}, "core's_part_of_a_in_HSE06_MHz": -2.48, "axial_b_MHz": {"HSE06": 2.79, "DD-PBE0": 2.78, "r²SCAN": 2.87, "PBEsol": 2.61, "PBEsol on the mesh": 2.62}, "principal_values_in_HSE06_MHz": [18.4, 10.1, 9.86], "axis_of_b_in_HSE06": "0.00 0.76 0.65"}, {"nucleus": "²⁹Si", "count": 2, "place_Å": "3.09 -5.66 0.62", "from_the_nearest_atom_with_the_most_spin_Å": 4.56, "neighbours": "4 C at 1.87 to 1.90 Å", "spin_on_each_atom": {"HSE06": 0.008, "DD-PBE0": 0.008, "r²SCAN": 0.008, "PBEsol": 0.008, "PBEsol on the mesh": 0.007}, "spin_in_its_sphere_in_HSE06": {"s": 0.001, "p": 0.003, "d": 0.001}, "isotropic_a_MHz": {"HSE06": -10.9, "DD-PBE0": -10.9, "r²SCAN": -11.8, "PBEsol": -10.5, "PBEsol on the mesh": -9.06}, "axial_b_MHz": {"HSE06": -1.29, "DD-PBE0": -1.29, "r²SCAN": -1.36, "PBEsol": -1.23, "PBEsol on the mesh": -1.2}, "principal_values_in_HSE06_MHz": [-13.5, -9.69, -9.57], "axis_of_b_in_HSE06": "0.84 -0.27 0.47"}], "agreement_between_methods": {"about": "Each is against HSE06. The overlap is 1 − Σ|s − s′|/Σ(|s| + |s′|) over all atoms, and is 1 where their spins are the same. The counts and the mean are over the shells above that have a principal value of 5 MHz or more in HSE06, and the mean is of the changes' sizes, in the principal value whose axis lies nearest to that of HSE06's largest.", "DD-PBE0": {"overlap_of_the_atoms'_spins": 0.96, "shells_with_the_same_sign_of_a": "8 of 8", "same_strongest_shell": true, "mean_change_in_the_largest_principal_value_percent": 8}, "r²SCAN": {"overlap_of_the_atoms'_spins": 0.96, "shells_with_the_same_sign_of_a": "8 of 8", "same_strongest_shell": true, "mean_change_in_the_largest_principal_value_percent": 9}, "PBEsol": {"overlap_of_the_atoms'_spins": 0.86, "shells_with_the_same_sign_of_a": "8 of 8", "same_strongest_shell": true, "mean_change_in_the_largest_principal_value_percent": 28}}, "host_crystal": {"space_group": "P6_3mc", "primitive_cell_Å": ["3.0779 0.0000 0.0000", "-1.5390 2.6655 0.0000", "0.0000 0.0000 10.0772"], "supercell_matrix": [[0, 4, 0], [2, -1, -1], [-5, -2, 0]], "nearest_image_Å": 12.3}, "run_times": ["a rough start in PBEsol or PBEsol+U, an HSE06 relaxation, and the couplings in HSE06 and then in the three other methods, and in PBEsol on a mesh, in VASP (160 atoms): 3,687 s on 16 vCPUs (AMD EPYC)."]}